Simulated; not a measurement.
{"formula": "EuPd2Si2", "space_group": "I4/mmm", "property": "a calculation that gave no result", "of": "relaxed structure and ground state", "method": {"name": "rev-vdW-DF2", "program": "VASP 6.6.1", "in_general": "The crystal is relaxed with density functional theory in VASP, a plane-wave PAW code, using rev-vdW-DF2, a nonlocal van der Waals functional, with spin. DFT starts from a learned potential's guess (PET-MAD or PET-OMat) where that lies near the starting structure, and from the starting structure too where the guess goes far. A few collinear magnetic orders are tried wherever a moment survives, and the relaxation keeps the starting symmetry unless such an order lowers it. All this is at 0 K, for perfectly ordered crystals, without zero-point energy, spin–orbit coupling or a Hubbard U. VASP gives the energies, forces and stresses, and our own optimiser moves the atoms and the cell, with the stress corrected for the finite cutoff."}, "notes": ["Its times may leave out other runs that it had begun."], "structure": {"relaxed_in": null, "starting_structure": "a calculated one from the Materials Project", "before_relaxation": {"space_group": "I4/mmm", "cell": {"a": 4.237, "c": 9.953}, "sites": [["Eu", "2a", 0, 0, 0], ["Pd", "4d", 0, 0.5, 0.25], ["Si", "4e", 0, 0, 0.3785]]}}, "notes_on_the_results": {"notes": ["The electrons did not reach self-consistency."]}, "run_times": {"this_calculation": ["VASP, rev-vdW-DF2 single point, 7 runs (spin-polarised): from 41 s (5 atoms, 75 k-points, light settings) to 4.1 min (10 atoms, 256 k-points) on 16 vCPUs, summing to 17 min.", "The learned potential PET-OMat, finite-difference Hessian to precondition DFT's relaxation, 3 runs: from 9 s (10 atoms) to 11 s (5 atoms) on 4 vCPUs (AMD EPYC), summing to 30 s.", "VASP, rev-vdW-DF2 relaxation, 3 runs (spin-polarised): from 5.3 min (5 atoms, 512 k-points, 3 steps) to 15 min (10 atoms, 256 k-points, 6 steps) on 16 vCPUs, summing to 27 min.", "VASP, rev-vdW-DF2 single point with band energies, with its SCF unconverged, 2 runs (10 atoms, 256 k-points, spin-polarised): 16 to 25 min each on 16 vCPUs (AMD EPYC).", "VASP, check of an input that wasn't run, unfinished: 2 s on 16 vCPUs (AMD EPYC).", "Together these used 23 vCPU-hours."]}}